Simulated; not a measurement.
{"formula": "CaWO4", "space_group": "I4_1/a", "property": "permittivity and refractive index", "units": {}, "notes": ["The starting structure is a measured one from the Crystallography Open Database, with 12 atoms in the primitive cell.", "The ground states with a U are in PBE+U (U = 6.2 eV on W).", "A method without structure_from relaxed the crystal itself. Its time sums all of its runs on this crystal, with any search of magnetic orders. A method with structure_from starts from that ground state, whose runs its time leaves out, and so does one with relaxed_again_from, which then relaxes the crystal by its own method. Runs on elements and free atoms, which many crystals share, are mostly left out too. Machines differ, so like runs' times can differ severalfold. K-points are counted before symmetry."], "notes_on_several_methods": [{"methods": ["B3LYP", "HSE06 in our DFT code, on the structure from HSE06", "HSE06+D3", "HSEsol", "PBE0", "r²SCAN0", "r²SCANh"], "note": "The force constants come from a coarser k-mesh than usual, and are corrected by the change that r²SCAN shows between the two."}], "calculated": {"the local density approximation": [{"method": "LDA", "program": "our DFT code", "structure_from": "LDA", "calculation": "the dielectric response", "qualified_as": {"refractive index": "of the electrons alone, at long wavelengths", "birefringence": "of the electrons alone, at long wavelengths; in size"}, "values": {"static permittivity": 12.1, "electronic permittivity": 4.08, "refractive index": 2.02, "birefringence": 0.0242}, "details": {"static permittivity": "a mean over directions, with 12.8 along a and 10.6 along c of the calculated I4_1/a cell", "electronic permittivity": "a mean over directions, with 4.05 along a and 4.15 along c of the calculated I4_1/a cell", "refractive index": "a mean over directions, with 2.01 along a and 2.04 along c of the calculated I4_1/a cell"}, "vCPU_hours": 0.4, "longest_run": "Our DFT code, LDA DFPT Γ-point phonons, permittivity and Born charges with their ground state (12 atoms, 75 k-points): 89 s on 16 vCPUs (Intel Xeon)"}], "GGAs": [{"method": "BLYP", "program": "our DFT code", "structure_from": "BLYP", "calculation": "the dielectric response", "qualified_as": {"refractive index": "of the electrons alone, at long wavelengths", "birefringence": "of the electrons alone, at long wavelengths; in size"}, "values": {"static permittivity": 11.6, "electronic permittivity": 3.63, "refractive index": 1.91, "birefringence": 0.00993}, "details": {"static permittivity": "a mean over directions, with 12.1 along a and 10.7 along c of the calculated I4_1/a cell", "electronic permittivity": "a mean over directions, with 3.62 along a and 3.66 along c of the calculated I4_1/a cell", "refractive index": "a mean over directions, with 1.9 along a and 1.91 along c of the calculated I4_1/a cell"}, "vCPU_hours": 0.17, "longest_run": "Our DFT code, BLYP DFPT Γ-point phonons, permittivity and Born charges with their ground state (12 atoms, 75 k-points): 39 s on 16 vCPUs (Intel Xeon)"}, {"method": "PBE", "program": "our DFT code", "structure_from": "PBE", "calculation": "the dielectric response", "qualified_as": {"refractive index": "of the electrons alone, at long wavelengths", "birefringence": "of the electrons alone, at long wavelengths; in size"}, "values": {"static permittivity": 11.4, "electronic permittivity": 3.73, "refractive index": 1.93, "birefringence": 0.0142}, "details": {"static permittivity": "a mean over directions, with 12 along a and 10.4 along c of the calculated I4_1/a cell", "electronic permittivity": "a mean over directions, with 3.71 along a and 3.77 along c of the calculated I4_1/a cell", "refractive index": "a mean over directions, with 1.93 along a and 1.94 along c of the calculated I4_1/a cell"}, "vCPU_hours": 0.61, "longest_run": "Our DFT code, PBE DFPT Γ-point phonons, permittivity and Born charges with their ground state (12 atoms, 75 k-points): 2.3 min on 16 vCPUs (Intel Xeon)"}, {"method": "PBEsol", "program": "our DFT code", "structure_from": "PBEsol", "calculation": "the dielectric response", "qualified_as": {"refractive index": "of the electrons alone, at long wavelengths", "birefringence": "of the electrons alone, at long wavelengths; in size"}, "values": {"static permittivity": 11.5, "electronic permittivity": 3.93, "refractive index": 1.98, "birefringence": 0.0203}, "details": {"static permittivity": "a mean over directions, with 12.1 along a and 10.2 along c of the calculated I4_1/a cell", "electronic permittivity": "a mean over directions, with 3.9 along a and 3.98 along c of the calculated I4_1/a cell", "refractive index": "a mean over directions, with 1.98 along a and 2 along c of the calculated I4_1/a cell"}, "vCPU_hours": 0.37, "longest_run": "Our DFT code, PBEsol DFPT Γ-point phonons, permittivity and Born charges with their ground state (12 atoms, 75 k-points): 83 s on 16 vCPUs (Intel Xeon)"}, {"method": "PBEsol", "program": "our DFT code", "structure_from": "r²SCAN", "calculation": "the electrons' response", "qualified_as": {"electronic permittivity": "on the structure from r²SCAN", "refractive index": "on the structure from r²SCAN, of the electrons alone, at long wavelengths", "birefringence": "on the structure from r²SCAN, of the electrons alone, at long wavelengths; in size"}, "values": {"electronic permittivity": 3.86, "refractive index": 1.97, "birefringence": 0.016}, "details": {"electronic permittivity": "a mean over directions, with 3.84 along a and 3.9 along c of the calculated I4_1/a cell", "refractive index": "a mean over directions, with 1.96 along a and 1.98 along c of the calculated I4_1/a cell"}, "vCPU_hours": 0.17, "longest_run": "Our DFT code, PBEsol DFPT permittivity and Born charges with their ground state (12 atoms, 75 k-points): 2.5 min on 4 vCPUs (Intel Xeon)"}, {"method": "revPBE", "program": "our DFT code", "structure_from": "revPBE", "calculation": "the dielectric response", "qualified_as": {"refractive index": "of the electrons alone, at long wavelengths", "birefringence": "of the electrons alone, at long wavelengths; in size"}, "values": {"static permittivity": 12.4, "electronic permittivity": 3.6, "refractive index": 1.9, "birefringence": 0.0111}, "details": {"static permittivity": "a mean over directions, with 13 along a and 11.3 along c of the calculated I4_1/a cell", "electronic permittivity": "a mean over directions, with 3.59 along a and 3.63 along c of the calculated I4_1/a cell", "refractive index": "a mean over directions, with 1.89 along a and 1.9 along c of the calculated I4_1/a cell"}, "vCPU_hours": 0.2, "longest_run": "Our DFT code, revPBE DFPT Γ-point phonons, permittivity and Born charges with their ground state (12 atoms, 75 k-points): 45 s on 16 vCPUs (Intel Xeon)"}, {"method": "RPBE", "program": "our DFT code", "structure_from": "RPBE", "calculation": "the dielectric response", "qualified_as": {"refractive index": "of the electrons alone, at long wavelengths", "birefringence": "of the electrons alone, at long wavelengths; in size"}, "values": {"static permittivity": 12.8, "electronic permittivity": 3.56, "refractive index": 1.89, "birefringence": 0.00965}, "details": {"static permittivity": "a mean over directions, with 13.4 along a and 11.7 along c of the calculated I4_1/a cell", "electronic permittivity": "a mean over directions, with 3.55 along a and 3.58 along c of the calculated I4_1/a cell", "refractive index": "a mean over directions, with 1.88 along a and 1.89 along c of the calculated I4_1/a cell"}, "vCPU_hours": 0.18, "longest_run": "Our DFT code, RPBE DFPT Γ-point phonons, permittivity and Born charges with their ground state (12 atoms, 75 k-points): 40 s on 16 vCPUs (Intel Xeon)"}], "GGAs with dispersion forces": [{"method": "PBE+D3", "program": "our DFT code", "structure_from": "PBE+D3", "calculation": "the dielectric response", "qualified_as": {"refractive index": "of the electrons alone, at long wavelengths", "birefringence": "of the electrons alone, at long wavelengths; in size"}, "values": {"static permittivity": 11.1, "electronic permittivity": 3.82, "refractive index": 1.95, "birefringence": 0.0165}, "details": {"static permittivity": "a mean over directions, with 11.7 along a and 9.97 along c of the calculated I4_1/a cell", "electronic permittivity": "a mean over directions, with 3.8 along a and 3.86 along c of the calculated I4_1/a cell", "refractive index": "a mean over directions, with 1.95 along a and 1.97 along c of the calculated I4_1/a cell"}, "vCPU_hours": 0.32, "longest_run": "Our DFT code, PBE+D3 DFPT Γ-point phonons, permittivity and Born charges with their ground state (12 atoms, 75 k-points): 72 s on 16 vCPUs (Intel Xeon)"}, {"method": "revPBE+D3", "program": "our DFT code", "structure_from": "revPBE+D3", "calculation": "the dielectric response", "qualified_as": {"refractive index": "of the electrons alone, at long wavelengths", "birefringence": "of the electrons alone, at long wavelengths; in size"}, "values": {"static permittivity": 11.1, "electronic permittivity": 3.76, "refractive index": 1.94, "birefringence": 0.0151}, "details": {"static permittivity": "a mean over directions, with 11.7 along a and 9.92 along c of the calculated I4_1/a cell", "electronic permittivity": "a mean over directions, with 3.74 along a and 3.8 along c of the calculated I4_1/a cell", "refractive index": "a mean over directions, with 1.93 along a and 1.95 along c of the calculated I4_1/a cell"}, "vCPU_hours": 0.36, "longest_run": "Our DFT code, revPBE+D3 DFPT Γ-point phonons, permittivity and Born charges with their ground state (12 atoms, 75 k-points): 81 s on 16 vCPUs (Intel Xeon)"}], "meta-GGAs": [{"method": "r²SCAN", "program": "our DFT code", "structure_from": "r²SCAN", "calculation": "the dielectric response", "qualified_as": {"refractive index": "of the electrons alone, at long wavelengths", "birefringence": "of the electrons alone, at long wavelengths; in size"}, "values": {"static permittivity": 10.3, "electronic permittivity": 3.61, "refractive index": 1.9, "birefringence": 0.0111}, "details": {"static permittivity": "a mean over directions, with 10.9 along a and 9.27 along c of the calculated I4_1/a cell", "electronic permittivity": "a mean over directions, with 3.59 along a and 3.63 along c of the calculated I4_1/a cell", "refractive index": "a mean over directions, with 1.9 along a and 1.91 along c of the calculated I4_1/a cell"}, "vCPU_hours": 1.0, "longest_run": "Our DFT code, r²SCAN DFPT Γ-point phonons, permittivity and Born charges with their ground state (12 atoms, 75 k-points): 3.7 min on 16 vCPUs (Intel Xeon)"}, {"method": "r²SCAN", "program": "VASP 6.6.1", "structure_from": "r²SCAN", "calculation": "the dielectric response", "qualified_as": {"refractive index": "of the electrons alone, at long wavelengths", "birefringence": "of the electrons alone, at long wavelengths; in size"}, "notes": ["VASP calculated the response to a field from finite fields, and the vibrations at Γ from displacements in r²SCAN, for the crystal as our DFT code relaxed it."], "values": {"static permittivity": 10.4, "electronic permittivity": 3.6, "refractive index": 1.9, "birefringence": 0.0113}, "details": {"static permittivity": "a mean over directions, with 10.9 along a and 9.32 along c of the calculated I4_1/a cell", "electronic permittivity": "a mean over directions, with 3.59 along a and 3.63 along c of the calculated I4_1/a cell", "refractive index": "a mean over directions, with 1.89 along a and 1.91 along c of the calculated I4_1/a cell"}}, {"method": "r²SCAN", "program": "our DFT code", "structure_from": "r²SCAN+rVV10", "calculation": "the dielectric response", "qualified_as": {"refractive index": "of the electrons alone, at long wavelengths", "birefringence": "of the electrons alone, at long wavelengths; in size"}, "values": {"electronic permittivity": 3.65, "refractive index": 1.91, "birefringence": 0.0128}, "details": {"electronic permittivity": "a mean over directions, with 3.64 along a and 3.69 along c of the calculated I4_1/a cell", "refractive index": "a mean over directions, with 1.91 along a and 1.92 along c of the calculated I4_1/a cell"}, "vCPU_hours": 3.9, "longest_run": "Our DFT code, r²SCAN+rVV10 finite-difference Γ-point phonons with their ground state (12 atoms, 75 k-points): 13 min on 16 vCPUs (Intel Xeon)", "time_is_shared_with": ["r²SCAN+rVV10"]}, {"method": "r²SCAN", "program": "our DFT code", "structure_from": "r²SCAN+D4", "calculation": "the dielectric response", "qualified_as": {"refractive index": "of the electrons alone, at long wavelengths", "birefringence": "of the electrons alone, at long wavelengths; in size"}, "values": {"electronic permittivity": 3.6, "refractive index": 1.9, "birefringence": 0.0109}, "details": {"electronic permittivity": "a mean over directions, with 3.59 along a and 3.63 along c of the calculated I4_1/a cell", "refractive index": "a mean over directions, with 1.89 along a and 1.91 along c of the calculated I4_1/a cell"}, "vCPU_hours": 0.49, "longest_run": "Our DFT code, r²SCAN+D4 finite-difference Γ-point phonons with their ground state (12 atoms, 75 k-points): 74 s on 16 vCPUs (Intel Xeon)", "time_is_shared_with": ["r²SCAN+D4"]}, {"method": "r²SCAN with independent particles and r²SCAN's gap", "program": "our DFT code", "structure_from": "r²SCAN", "calculation": "an absorption spectrum", "qualified_as": {"electronic permittivity": "a mean over directions"}, "values": {"electronic permittivity": 4.26}, "vCPU_hours": 0.14, "longest_run": "Our DFT code, r²SCAN single point with independent-particle optics (12 atoms, 128 k-points, 55 empty bands): 1.9 min on 4 vCPUs (Intel Xeon)", "time_is_shared_with": ["r²SCAN with independent particles and r²SCAN's gap, at 589 nm", "r²SCAN with independent particles and r²SCAN's gap, at long wavelengths"]}, {"method": "r²SCAN with independent particles and r²SCAN's gap, at 589 nm", "program": "our DFT code", "structure_from": "r²SCAN", "calculation": "an absorption spectrum", "qualified_as": {"refractive index": "a mean over directions", "birefringence": "in size"}, "values": {"refractive index": 2.12, "birefringence": 0.053}, "vCPU_hours": 0.14, "longest_run": "Our DFT code, r²SCAN single point with independent-particle optics (12 atoms, 128 k-points, 55 empty bands): 1.9 min on 4 vCPUs (Intel Xeon)", "time_is_shared_with": ["r²SCAN with independent particles and r²SCAN's gap", "r²SCAN with independent particles and r²SCAN's gap, at long wavelengths"]}, {"method": "r²SCAN with independent particles and r²SCAN's gap, at long wavelengths", "program": "our DFT code", "structure_from": "r²SCAN", "calculation": "an absorption spectrum", "qualified_as": {"refractive index": "a mean over directions", "birefringence": "in size"}, "values": {"refractive index": 2.06, "birefringence": 0.0484}, "vCPU_hours": 0.14, "longest_run": "Our DFT code, r²SCAN single point with independent-particle optics (12 atoms, 128 k-points, 55 empty bands): 1.9 min on 4 vCPUs (Intel Xeon)", "time_is_shared_with": ["r²SCAN with independent particles and r²SCAN's gap", "r²SCAN with independent particles and r²SCAN's gap, at 589 nm"]}, {"method": "r²SCAN with spin–orbit coupling, by independent particles and with the shift to HSE06's gap", "program": "our DFT code", "structure_from": "r²SCAN", "calculation": "an absorption spectrum with spin–orbit coupling", "qualified_as": {"electronic permittivity": "a mean over directions"}, "values": {"electronic permittivity": 3.9}, "vCPU_hours": 11, "longest_run": "Our DFT code, r²SCAN+SOC single point with independent-particle optics (12 atoms, 5×5×5 k-mesh, 20×20×20 k-mesh for the optics, 110 empty bands): 20 min on 32 vCPUs (AMD EPYC)", "time_is_shared_with": ["r²SCAN with spin–orbit coupling, by independent particles and with the shift to HSE06's gap, at 589 nm", "r²SCAN with spin–orbit coupling, by independent particles and with the shift to HSE06's gap, at long wavelengths"]}, {"method": "r²SCAN with spin–orbit coupling, by independent particles and with the shift to HSE06's gap, at 589 nm", "program": "our DFT code", "structure_from": "r²SCAN", "calculation": "an absorption spectrum with spin–orbit coupling", "qualified_as": {"refractive index": "a mean over directions", "birefringence": "in size"}, "values": {"refractive index": 2.01, "birefringence": 0.0454}, "vCPU_hours": 11, "longest_run": "Our DFT code, r²SCAN+SOC single point with independent-particle optics (12 atoms, 5×5×5 k-mesh, 20×20×20 k-mesh for the optics, 110 empty bands): 20 min on 32 vCPUs (AMD EPYC)", "time_is_shared_with": ["r²SCAN with spin–orbit coupling, by independent particles and with the shift to HSE06's gap", "r²SCAN with spin–orbit coupling, by independent particles and with the shift to HSE06's gap, at long wavelengths"]}, {"method": "r²SCAN with spin–orbit coupling, by independent particles and with the shift to HSE06's gap, at long wavelengths", "program": "our DFT code", "structure_from": "r²SCAN", "calculation": "an absorption spectrum with spin–orbit coupling", "qualified_as": {"refractive index": "a mean over directions", "birefringence": "in size"}, "values": {"refractive index": 1.98, "birefringence": 0.0425}, "vCPU_hours": 11, "longest_run": "Our DFT code, r²SCAN+SOC single point with independent-particle optics (12 atoms, 5×5×5 k-mesh, 20×20×20 k-mesh for the optics, 110 empty bands): 20 min on 32 vCPUs (AMD EPYC)", "time_is_shared_with": ["r²SCAN with spin–orbit coupling, by independent particles and with the shift to HSE06's gap", "r²SCAN with spin–orbit coupling, by independent particles and with the shift to HSE06's gap, at 589 nm"]}, {"method": "r²SCAN+D3", "program": "our DFT code", "structure_from": "r²SCAN+D3", "calculation": "the dielectric response", "qualified_as": {"refractive index": "of the electrons alone, at long wavelengths", "birefringence": "of the electrons alone, at long wavelengths; in size"}, "values": {"static permittivity": 10.4, "electronic permittivity": 3.64, "refractive index": 1.91, "birefringence": 0.0122}, "details": {"static permittivity": "a mean over directions, with 10.9 along a and 9.23 along c of the calculated I4_1/a cell", "electronic permittivity": "a mean over directions, with 3.63 along a and 3.67 along c of the calculated I4_1/a cell", "refractive index": "a mean over directions, with 1.9 along a and 1.92 along c of the calculated I4_1/a cell"}, "vCPU_hours": 0.41, "longest_run": "Our DFT code, r²SCAN+D3 DFPT Γ-point phonons, permittivity and Born charges with their ground state (12 atoms, 75 k-points): 93 s on 16 vCPUs (Intel Xeon)"}, {"method": "r²SCAN+D4", "program": "our DFT code", "structure_from": "r²SCAN+D4", "calculation": "the dielectric response", "values": {"static permittivity": 10.3}, "details": {"static permittivity": "a mean over directions, with 10.8 along a and 9.24 along c of the calculated I4_1/a cell"}, "vCPU_hours": 0.49, "longest_run": "Our DFT code, r²SCAN+D4 finite-difference Γ-point phonons with their ground state (12 atoms, 75 k-points): 74 s on 16 vCPUs (Intel Xeon)", "time_is_shared_with": ["r²SCAN"]}, {"method": "r²SCAN+rVV10", "program": "our DFT code", "structure_from": "r²SCAN+rVV10", "calculation": "the dielectric response", "values": {"static permittivity": 10.4}, "details": {"static permittivity": "a mean over directions, with 11 along a and 9.23 along c of the calculated I4_1/a cell"}, "vCPU_hours": 3.9, "longest_run": "Our DFT code, r²SCAN+rVV10 finite-difference Γ-point phonons with their ground state (12 atoms, 75 k-points): 13 min on 16 vCPUs (Intel Xeon)", "time_is_shared_with": ["r²SCAN"]}], "functionals with a Hubbard U": [{"method": "PBE+U", "program": "our DFT code", "structure_from": "PBE+U", "calculation": "the dielectric response", "qualified_as": {"refractive index": "of the electrons alone, at long wavelengths", "birefringence": "of the electrons alone, at long wavelengths; in size"}, "values": {"static permittivity": 11.7, "electronic permittivity": 3.73, "refractive index": 1.93, "birefringence": 0.0138}, "details": {"static permittivity": "a mean over directions, with 12.2 along a and 10.7 along c of the calculated I4_1/a cell", "electronic permittivity": "a mean over directions, with 3.72 along a and 3.77 along c of the calculated I4_1/a cell", "refractive index": "a mean over directions, with 1.93 along a and 1.94 along c of the calculated I4_1/a cell"}, "vCPU_hours": 0.2, "longest_run": "Our DFT code, PBE+U DFPT Γ-point phonons, permittivity and Born charges with their ground state (12 atoms, 75 k-points): 45 s on 16 vCPUs (Intel Xeon)"}], "hybrid functionals": [{"method": "B3LYP", "program": "our DFT code", "structure_from": "B3LYP", "calculation": "the dielectric response", "qualified_as": {"refractive index": "of the electrons alone, at long wavelengths", "birefringence": "of the electrons alone, at long wavelengths; in size"}, "values": {"static permittivity": 10.5, "electronic permittivity": 3.36, "refractive index": 1.83, "birefringence": 0.00684}, "details": {"static permittivity": "a mean over directions, with 10.9 along a and 9.74 along c of the calculated I4_1/a cell", "electronic permittivity": "a mean over directions, with 3.35 along a and 3.38 along c of the calculated I4_1/a cell", "refractive index": "a mean over directions, with 1.83 along a and 1.84 along c of the calculated I4_1/a cell"}, "vCPU_hours": 3.9, "longest_run": "Our DFT code, B3LYP DFPT Γ-point phonons with their ground state (12 atoms, 32 k-points): 6.7 min on 16 vCPUs (Intel Xeon)"}, {"method": "HSE06", "program": "our DFT code", "structure_from": "HSE06", "calculation": "the dielectric response", "qualified_as": {"refractive index": "of the electrons alone, at long wavelengths", "birefringence": "of the electrons alone, at long wavelengths; in size"}, "values": {"static permittivity": 10.4, "electronic permittivity": 3.39, "refractive index": 1.84, "birefringence": 0.00937}, "details": {"static permittivity": "a mean over directions, with 10.9 along a and 9.48 along c of the calculated I4_1/a cell", "electronic permittivity": "a mean over directions, with 3.38 along a and 3.41 along c of the calculated I4_1/a cell", "refractive index": "a mean over directions, with 1.84 along a and 1.85 along c of the calculated I4_1/a cell"}, "vCPU_hours": 5.0, "longest_run": "Our DFT code, HSE06 DFPT Γ-point phonons with their ground state (12 atoms, 32 k-points): 13 min on 16 vCPUs (Intel Xeon)"}, {"method": "HSE06", "program": "our DFT code", "structure_from": "r²SCAN", "calculation": "the electrons' response", "qualified_as": {"electronic permittivity": "on the structure from r²SCAN", "refractive index": "on the structure from r²SCAN, of the electrons alone, at long wavelengths", "birefringence": "on the structure from r²SCAN, of the electrons alone, at long wavelengths; in size"}, "values": {"electronic permittivity": 3.45, "refractive index": 1.86, "birefringence": 0.011}, "details": {"electronic permittivity": "a mean over directions, with 3.44 along a and 3.48 along c of the calculated I4_1/a cell", "refractive index": "a mean over directions, with 1.85 along a and 1.87 along c of the calculated I4_1/a cell"}, "vCPU_hours": 0.7, "longest_run": "Our DFT code, HSE06 DFPT permittivity and Born charges with their ground state (12 atoms, 16 k-points): 2.4 min on 16 vCPUs (Intel Xeon)"}, {"method": "HSE06+D3", "program": "our DFT code", "structure_from": "HSE06+D3", "calculation": "the dielectric response", "qualified_as": {"refractive index": "of the electrons alone, at long wavelengths", "birefringence": "of the electrons alone, at long wavelengths; in size"}, "values": {"static permittivity": 10.3, "electronic permittivity": 3.48, "refractive index": 1.87, "birefringence": 0.0116}, "details": {"static permittivity": "a mean over directions, with 10.9 along a and 9.23 along c of the calculated I4_1/a cell", "electronic permittivity": "a mean over directions, with 3.47 along a and 3.51 along c of the calculated I4_1/a cell", "refractive index": "a mean over directions, with 1.86 along a and 1.87 along c of the calculated I4_1/a cell"}, "vCPU_hours": 4.4, "longest_run": "Our DFT code, HSE06+D3 DFPT Γ-point phonons with their ground state (12 atoms, 32 k-points): 11 min on 16 vCPUs (Intel Xeon)"}, {"method": "HSEsol", "program": "our DFT code", "structure_from": "HSEsol", "calculation": "the dielectric response", "qualified_as": {"refractive index": "of the electrons alone, at long wavelengths", "birefringence": "of the electrons alone, at long wavelengths; in size"}, "values": {"static permittivity": 10.5, "electronic permittivity": 3.51, "refractive index": 1.87, "birefringence": 0.0131}, "details": {"static permittivity": "a mean over directions, with 11.1 along a and 9.45 along c of the calculated I4_1/a cell", "electronic permittivity": "a mean over directions, with 3.5 along a and 3.55 along c of the calculated I4_1/a cell", "refractive index": "a mean over directions, with 1.87 along a and 1.88 along c of the calculated I4_1/a cell"}, "vCPU_hours": 3.0, "longest_run": "Our DFT code, HSEsol DFPT Γ-point phonons with their ground state (12 atoms, 32 k-points): 4.1 min on 16 vCPUs (Intel Xeon)"}, {"method": "PBE0", "program": "our DFT code", "structure_from": "PBE0", "calculation": "the dielectric response", "qualified_as": {"refractive index": "of the electrons alone, at long wavelengths", "birefringence": "of the electrons alone, at long wavelengths; in size"}, "values": {"static permittivity": 10.4, "electronic permittivity": 3.39, "refractive index": 1.84, "birefringence": 0.00932}, "details": {"static permittivity": "a mean over directions, with 10.9 along a and 9.43 along c of the calculated I4_1/a cell", "electronic permittivity": "a mean over directions, with 3.38 along a and 3.41 along c of the calculated I4_1/a cell", "refractive index": "a mean over directions, with 1.84 along a and 1.85 along c of the calculated I4_1/a cell"}, "vCPU_hours": 6.6, "longest_run": "Our DFT code, PBE0 DFPT Γ-point phonons with their ground state (12 atoms, 32 k-points): 21 min on 16 vCPUs (Intel Xeon)"}, {"method": "r²SCAN with independent particles and HSE06's gap", "program": "our DFT code", "structure_from": "r²SCAN", "calculation": "an absorption spectrum", "qualified_as": {"electronic permittivity": "a mean over directions"}, "values": {"electronic permittivity": 3.91}, "vCPU_hours": 0.23, "longest_run": "Our DFT code, r²SCAN single point with independent-particle optics (12 atoms, 128 k-points, 55 empty bands): 2.0 min on 4 vCPUs (Intel Xeon)", "time_is_shared_with": ["r²SCAN with independent particles and HSE06's gap, at 589 nm", "r²SCAN with independent particles and HSE06's gap, at long wavelengths"]}, {"method": "r²SCAN with independent particles and HSE06's gap, at 589 nm", "program": "our DFT code", "structure_from": "r²SCAN", "calculation": "an absorption spectrum", "qualified_as": {"refractive index": "a mean over directions", "birefringence": "in size"}, "values": {"refractive index": 2.01, "birefringence": 0.0458}, "vCPU_hours": 0.23, "longest_run": "Our DFT code, r²SCAN single point with independent-particle optics (12 atoms, 128 k-points, 55 empty bands): 2.0 min on 4 vCPUs (Intel Xeon)", "time_is_shared_with": ["r²SCAN with independent particles and HSE06's gap", "r²SCAN with independent particles and HSE06's gap, at long wavelengths"]}, {"method": "r²SCAN with independent particles and HSE06's gap, at long wavelengths", "program": "our DFT code", "structure_from": "r²SCAN", "calculation": "an absorption spectrum", "qualified_as": {"refractive index": "a mean over directions", "birefringence": "in size"}, "values": {"refractive index": 1.98, "birefringence": 0.0429}, "vCPU_hours": 0.23, "longest_run": "Our DFT code, r²SCAN single point with independent-particle optics (12 atoms, 128 k-points, 55 empty bands): 2.0 min on 4 vCPUs (Intel Xeon)", "time_is_shared_with": ["r²SCAN with independent particles and HSE06's gap", "r²SCAN with independent particles and HSE06's gap, at 589 nm"]}, {"method": "r²SCAN0", "program": "our DFT code", "structure_from": "r²SCAN0", "calculation": "the dielectric response", "qualified_as": {"refractive index": "of the electrons alone, at long wavelengths", "birefringence": "of the electrons alone, at long wavelengths; in size"}, "values": {"static permittivity": 9.81, "electronic permittivity": 3.33, "refractive index": 1.83, "birefringence": 0.00772}, "details": {"static permittivity": "a mean over directions, with 10.3 along a and 8.84 along c of the calculated I4_1/a cell", "electronic permittivity": "a mean over directions, with 3.33 along a and 3.35 along c of the calculated I4_1/a cell", "refractive index": "a mean over directions, with 1.82 along a and 1.83 along c of the calculated I4_1/a cell"}, "vCPU_hours": 5.0, "longest_run": "Our DFT code, r²SCAN0 DFPT permittivity and Born charges with their ground state (12 atoms, 16 k-points): 6.2 min on 16 vCPUs (Intel Xeon)"}, {"method": "r²SCANh", "program": "our DFT code", "structure_from": "r²SCANh", "calculation": "the dielectric response", "qualified_as": {"refractive index": "of the electrons alone, at long wavelengths", "birefringence": "of the electrons alone, at long wavelengths; in size"}, "values": {"static permittivity": 10.1, "electronic permittivity": 3.47, "refractive index": 1.86, "birefringence": 0.00924}, "details": {"static permittivity": "a mean over directions, with 10.6 along a and 9.05 along c of the calculated I4_1/a cell", "electronic permittivity": "a mean over directions, with 3.46 along a and 3.49 along c of the calculated I4_1/a cell", "refractive index": "a mean over directions, with 1.86 along a and 1.87 along c of the calculated I4_1/a cell"}, "vCPU_hours": 5.6, "longest_run": "Our DFT code, r²SCANh DFPT Γ-point phonons with their ground state (12 atoms, 32 k-points): 15 min on 16 vCPUs (Intel Xeon)"}], "GW and the Bethe–Salpeter equation": [{"method": "r²SCAN with independent particles and G₀W₀'s gap", "program": "our DFT code", "structure_from": "r²SCAN", "calculation": "an absorption spectrum", "qualified_as": {"electronic permittivity": "a mean over directions"}, "values": {"electronic permittivity": 3.69}, "vCPU_hours": 6.7, "longest_run": "Our DFT code, G₀W₀@r²SCAN quasiparticle energies with their ground state (12 atoms, 16 k-points, 1,545 bands, 260 eV screening cutoff): 14 min on 16 vCPUs (Intel Xeon)", "time_is_shared_with": ["r²SCAN with independent particles and G₀W₀'s gap, at 589 nm", "r²SCAN with independent particles and G₀W₀'s gap, at long wavelengths"]}, {"method": "r²SCAN with independent particles and G₀W₀'s gap, at 589 nm", "program": "our DFT code", "structure_from": "r²SCAN", "calculation": "an absorption spectrum", "qualified_as": {"refractive index": "a mean over directions", "birefringence": "in size"}, "notes": ["A shift to G₀W₀'s gap, with no excitons to draw the absorption back down, tends to make the index and its dispersion too low, most where the gap is wide."], "values": {"refractive index": 1.95, "birefringence": 0.0417}, "vCPU_hours": 6.7, "longest_run": "Our DFT code, G₀W₀@r²SCAN quasiparticle energies with their ground state (12 atoms, 16 k-points, 1,545 bands, 260 eV screening cutoff): 14 min on 16 vCPUs (Intel Xeon)", "time_is_shared_with": ["r²SCAN with independent particles and G₀W₀'s gap", "r²SCAN with independent particles and G₀W₀'s gap, at long wavelengths"]}, {"method": "r²SCAN with independent particles and G₀W₀'s gap, at long wavelengths", "program": "our DFT code", "structure_from": "r²SCAN", "calculation": "an absorption spectrum", "qualified_as": {"refractive index": "a mean over directions", "birefringence": "in size"}, "notes": ["A shift to G₀W₀'s gap, with no excitons to draw the absorption back down, tends to make the index and its dispersion too low, most where the gap is wide."], "values": {"refractive index": 1.92, "birefringence": 0.0395}, "vCPU_hours": 6.7, "longest_run": "Our DFT code, G₀W₀@r²SCAN quasiparticle energies with their ground state (12 atoms, 16 k-points, 1,545 bands, 260 eV screening cutoff): 14 min on 16 vCPUs (Intel Xeon)", "time_is_shared_with": ["r²SCAN with independent particles and G₀W₀'s gap", "r²SCAN with independent particles and G₀W₀'s gap, at 589 nm"]}]}}